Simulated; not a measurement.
{"formula": "Nd2Mn3Cu9P7", "space_group": "P-6", "property": "plasma frequency and Fermi velocity", "method": {"name": "r²SCAN", "program": "Our DFT code and BoltzTraP2 26.3.1", "known_error": "In our tests on 28 metals, its plasma frequencies missed the measured ones by 13% in the median and were mostly too high, most of all in the magnets Fe and FeSn, at 1.7 and 2.6 times the measured."}, "notes": ["BoltzTraP2 interpolated the bands from 1430 irreducible k-points. The sums over the Fermi surface are at 300 K, without spin–orbit coupling, averaged over magnetic domains. The plasma frequency is Drude's, unscreened. All electrons are taken to have one mean free path λ, which isn't calculated. Correlations that make electrons heavier are left out.", "These are the figures of the magnetic order that is given, and can change much with that order.", "The remaining notes are on the crystal's structure and ground state.", "Nd is calculated as trivalent, with its 4f electrons held in the core, so their moment and levels are left out. Its PAW file is pslibrary's, regenerated with an added f projector that was set by agreement with VASP.", "r²SCAN can give a metal moments that are too large, or that the real one lacks, and can choose the wrong order."], "caution": "The crystal's structure or ground state is in some doubt; see the notes after the results.", "values": {"plasma_frequency_eV": 1.14, "rms_fermi_velocity_1e5_m_per_s": 2.85, "resistivity_times_mean_free_path_1e-16_ohm_m2": 114, "lowest_plasma_frequency_eV": 0.92, "highest_plasma_frequency_eV": 1.48, "resistivity_times_mean_free_path_along_best_axis_1e-16_ohm_m2": 67.7, "resistivity_times_mean_free_path_along_worst_axis_1e-16_ohm_m2": 173, "spin_polarisation_of_current_percent": -5}, "structure": {"cell": {"a": 9.569, "c": 3.844}, "sites": [["Nd", "1a", 0, 0, 0], ["Nd", "1d", "1/3", "2/3", 0.5], ["Mn", "3j", 0.4481, 0.2095, 0], ["Cu", "3j", 0.0934, 0.7171, 0], ["Cu", "3k", 0.0405, 0.2833, 0.5], ["Cu", "3k", 0.5049, 0.4522, 0.5], ["P", "1f", "2/3", "1/3", 0.5], ["P", "3j", 0.0776, 0.4519, 0], ["P", "3k", 0.2509, 0.2138, 0.5]], "relaxed_in": "r²SCAN", "starting_structure": "a measured one from the Crystallography Open Database"}, "ground_state": {"method": "r²SCAN", "program": "our DFT code", "energy_above_hull_meV_per_atom": 0, "magnetic_order_without_4f_moments": "ferrimagnetic", "kind_of_order_is_decided_in_this_method": false}, "notes_on_the_results": {"notes": ["The plasma frequency is 0.92 eV in the ab plane and 1.48 along c, with a root mean square of 1.14.", "The resistivity times λ is 173 × 10⁻¹⁶ Ω m² in the ab plane and 67.7 along c, with a harmonic mean of 114.", "The mean plasma frequency is 0.78 eV for the majority spin and 0.82 eV for the minority spin, which add in squares. In these sums the two spins have 0.05 and 0.04 states per eV and atom, with root-mean-square velocities of 2.73 and 2.96 × 10⁵ m/s. With one relaxation time, the current's spin polarisation is 5%, in favour of the minority spin.", "The remaining notes are on the crystal's structure and ground state.", "The magnetic order is undecided, since the lowest states are too close to rank with confidence.", "A non-collinear magnetic order, of which none was calculated, is likely to be lower.", "In its magnetic order, a distortion shifts atoms by up to 0.03 Å, which is averaged out in the structure that is given."]}, "run_times": {"this_property": ["Our DFT code, r²SCAN single point with band energies, 15 runs (21 atoms, 468 k-points, spin-polarised): from 1.8 min (bands at 160 k-points) to 4.1 min (bands at 286 k-points) on 16 vCPUs (AMD EPYC), summing to 49 min.", "BoltzTraP2, band interpolation and Boltzmann transport, 4 runs (21 atoms, 13 bands): from 5 s (72 irreducible k-points) to 15 s (1,430 irreducible k-points) on 4 vCPUs (AMD EPYC), summing to 30 s.", "Together these used 13 vCPU-hours."]}}